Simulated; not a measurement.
{"formula": "HfTiMnFe", "space_group": "F-43m", "property": "Bader charges", "method": {"name": "r²SCAN, with Bader's analysis of the density", "program": "our DFT code", "known_error": "In our tests on over 100 crystals, our DFT code's and VASP's mean charges of an element differed by 0.01 e in the median, and by about 0.3 e at most, in perchlorates, where our DFT code's match a calculation with all the electrons."}, "notes": ["A Bader charge is not an oxidation state: in a salt it's usually smaller, and in an alloy it also counts how the atoms share the space.", "Our own script averages the atoms' charges, and gives any maximum of the density on a bond between two like atoms of a non-metal or metalloid to those atoms.", "Electrons between the atoms, as in an electride, count as an atom's unless the density has a maximum there.", "The values leave out spin–orbit coupling.", "The remaining notes are on the crystal's structure and ground state.", "r²SCAN puts the magnetic metals Cr, Fe and Co too low in energy beside many of their compounds, so one that has been made can seem unstable, most of all where that element is among its competing phases.", "r²SCAN can give a metal moments that are too large, or that the real one lacks, and can choose the wrong order."], "structure": {"cell": {"a": 6.313}, "sites": [["Hf", "4a", 0, 0, 0], ["Ti", "4b", 0.5, 0.5, 0.5], ["Mn", "4c", 0.25, 0.25, 0.25], ["Fe", "4d", 0.75, 0.75, 0.75]], "relaxed_in": "r²SCAN", "starting_structure": "a calculated one from the Alexandria database"}, "values": {"mean_charges_e": {"Hf": 1.06, "Ti": 1.11, "Mn": -0.93, "Fe": -1.24}, "mean_basin_volumes_Å3": {"Hf": 15.3, "Ti": 11.4, "Mn": 17.9, "Fe": 18.4}}, "ground_state": {"method": "r²SCAN", "program": "our DFT code", "energy_above_hull_meV_per_atom": 101, "magnetic_order": "ferrimagnetic"}, "run_times": {"this_property": ["Our DFT code, r²SCAN single point with Bader charges (4 atoms, 15×15×15 k-mesh, spin-polarised): 2.3 min on 4 vCPUs (Intel Xeon)."]}}